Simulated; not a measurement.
{"formula": "Tl2SiSeS2", "space_group": "P-1", "property": "relaxed structure and formation energy", "method": {"name": "r²SCAN+rVV10", "program": "our DFT code"}, "notes": ["A learned potential took the relaxation's first steps, and DFT finished it. No distortion of lower symmetry was looked for, except any that an order of spins or orbitals brings, so the crystal may be unstable against one.", "The values with spin–orbit coupling rest on a further run, with no atom moved. All the others leave it out. In our tests on six compounds, our DFT code and VASP differed by 0.01 eV per atom on average in the coupling's effect on the formation energy.", "The hull is built from a list of measured and predicted phases of these elements, in the same method. Most of those were relaxed by a learned potential and then loosely by DFT, which in a few left the potential's cell as it was.", "Without spin–orbit coupling, which lowers free atoms of Tl, Pb, Bi and Po, the cohesive energy is too high.", "A label such as Tl1 counts that element's sites, in the structure's order.", "Our list of phases has no other structure of this formula, so none was compared.", "The gap in r²SCAN+rVV10 is typically 20 to 30% too narrow, by our tests.", "With spin–orbit coupling a gap in r²SCAN+rVV10 is usually too narrow, so it needn't be nearer the real one than the gap without."], "structure": {"cell": {"a": 6.752, "b": 6.597, "c": 8.323, "alpha": 90.84, "beta": 68.14, "gamma": 70.5}, "sites": [["Tl", "2i", 0.1197, 0.0547, 0.1588], ["Tl", "2i", 0.2509, 0.2958, 0.6129], ["Si", "2i", 0.4307, 0.4511, 0.178], ["Se", "2i", 0.2445, 0.7075, 0.4157], ["S", "2i", 0.2543, 0.5153, 0.0004], ["S", "2i", 0.5039, 0.8682, 0.7722]], "relaxed_in": "r²SCAN+rVV10", "before_relaxation": {"source": "a calculated one from the Open Quantum Materials Database", "space_group": "P-1", "cell": {"a": 6.895, "b": 6.964, "c": 8.597, "alpha": 89.42, "beta": 67.62, "gamma": 68.06}, "sites": [["Tl", "2i", 0.1319, 0.0522, 0.1658], ["Tl", "2i", 0.2681, 0.3074, 0.6032], ["Si", "2i", 0.433, 0.4497, 0.1728], ["Se", "2i", 0.243, 0.6993, 0.406], ["S", "2i", 0.2528, 0.5246, 0.0035], ["S", "2i", 0.4956, 0.8587, 0.7757]]}}, "values": {"formation_energy_eV_per_atom": -0.654, "energy_above_hull_meV_per_atom": 0, "cohesive_energy_eV_per_atom": 3.72, "band_gap_eV": 2.02, "gap_is_direct": false, "least_direct_gap_eV": 2.24, "density_g_per_cm3": 6.02, "volume_Å3_per_atom": 26.68, "magnetic_order": "none", "formation_energy_with_spin_orbit_eV_per_atom": -0.605, "band_gap_with_spin_orbit_eV": 1.9, "least_direct_gap_with_spin_orbit_eV": 2.04, "dimensions_of_bonding": 3, "is_polar": false, "nearest_neighbours_Å": {"Si–S": 2.08, "Si–Se": 2.23, "Tl–S": 2.99}, "neighbours": {"Tl1": "5 S at 3.00 to 3.74 Å, 2 Se at 3.27 and 3.44 Å and 1 Tl at 3.74 Å [1 more S at 3.88 Å]", "Tl2": "4 S (1 at 2.99 and 3 at 3.35 to 3.53 Å) and 3 Se (1 at 3.19, 1 at 3.32 and 1 at 3.45 Å)", "Si": "3 S (1 at 2.08 and 2 at 2.18 Å) and 1 Se at 2.23 Å [SiS₃Se tetrahedron, angles 96 to 115°]", "Se": "1 Si at 2.23 Å and 5 Tl at 3.19 to 3.45 Å", "S1": "2 Si at 2.18 Å (84° apart) and 4 Tl at 3.47 to 3.59 Å", "S2": "1 Si at 2.08 Å and 4 Tl at 2.99 to 3.35 Å"}, "shortest_distances_of_other_pairs_Å": {"Si–Si": 2.91, "Tl–Si": 3.65}, "lowest_mixture_of_other_formulas": [{"formula": "Tl2SiS3", "space_group": "P-1", "share_of_atoms": 0.5, "formation_energy_eV_per_atom": -0.691, "structure_is_from": "the Materials Project"}, {"formula": "Tl2SiSe2S", "space_group": "P-1", "share_of_atoms": 0.5, "formation_energy_eV_per_atom": -0.611, "structure_is_from": "OQMD"}], "energy_above_that_mixture_meV_per_atom": -2}, "notes_on_the_results": {"notes": ["Through its 2 Se and 5 S, Tl1 shares faces with 2 Tl, edges with 7 Tl and 3 Si, and corners with 6 Tl and 4 Si. Through its 3 Se and 4 S, Tl2 shares faces with 2 Tl, edges with 7 Tl and 3 Si, and corners with 6 Tl and 3 Si. Through its 1 Se and 3 S, Si shares edges with 6 Tl and 1 Si, and corners with 7 Tl.", "The formation energy is relative to hcp Tl, diamond Si, trigonal Se and orthorhombic S₈.", "No moments survive from a start with parallel spins.", "The band gap is indirect, from a point near k = (0.49, 0.43, 0.07) to a point near k = (−0.1, 0.19, 0.34). The least direct gap lies at the zone-boundary point k = (0.5, 0.5, 0). Here k is in the reciprocal axes of the conventional cell."], "on_the_method": {"known_error": "On compounds with a large volume per atom in our tests, it missed measured formation enthalpies by 0.06 eV per atom and volumes by 1.7% on average. Its competing phases and elements may have used any of our builds. Put on one zero, their energies agreed within 0.13 meV per atom in nine of ten, but about one magnetic run in fifty ended in another state."}}, "run_times": {"relaxation_and_ground_state": ["The learned potential PET-MAD, first guess at the structure, which DFT may not use (12 atoms): 15 s on 4 vCPUs (AMD EPYC).", "Our DFT code, r²SCAN+rVV10 single point (12 atoms, 36 k-points, spin-polarised): 7 s on 16 vCPUs (AMD EPYC).", "Our DFT code, r²SCAN+rVV10 single point (12 atoms, 3×3×3 k-mesh): 13 s on 4 vCPUs (Intel Xeon).", "Our DFT code, r²SCAN+rVV10 relaxation, 2 runs (12 atoms): 14 s (36 k-points, 11 steps) and 16 s (120 k-points, 2 steps) on 16 vCPUs (Intel Xeon).", "Our DFT code, r²SCAN+rVV10 single point with band energies, 3 runs (12 atoms, 36 k-points): from 4 s (bands at 30 k-points) to 13 s (bands at 125 k-points) on 16 vCPUs, summing to 27 s.", "Our DFT code, r²SCAN+rVV10+SOC single point with band energies, 2 runs (12 atoms, 3×3×3 k-mesh): 17 s (bands at 15 k-points) and 18 s (with a search for the band edges over many further k-points) on 16 vCPUs (Intel Xeon).", "Together these used 28 vCPU-minutes."]}}